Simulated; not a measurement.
{"formula": "Ag2ZrF7", "space_group": "C2/c", "property": "infrared spectrum", "method": {"name": "r²SCAN, from the harmonic vibrations at Γ and the Born charges, with those charges from Berry phases, and with the electronic permittivity in HSE06", "program": "dft", "known_error": "In our tests of r²SCAN on 200 measured infrared and Raman lines of 41 crystals, half of the frequencies were within 1.6% and nine in ten within 7%, soft ones worst, but no intensity was compared with a measurement; none of those tests was on a magnet."}, "notes": ["In our tests HSE06's electronic permittivity was 5% below the measured one in MnO, and 7 to 25% below PBEsol+U's in four oxides.", "By symmetry, the optical modes are 14Ag + 16Bg, seen in Raman spectra alone; and 13Au + 14Bu, seen in infrared spectra alone.", "Only a few kinds of bond are examined in naming a mode's motion, so it may also stretch others.", "The lines are at their harmonic, transverse frequencies. Stability away from Γ wasn't calculated. Intensities are areas, averaged over directions and for a mole of the formula as it's written. A relative one has the largest as 100, and is null where symmetry forbids the line. Brackets give the direction of the field that is absorbed. Only the main shares of the kinetic energy are given.", "The remaining notes are on the crystal's structure and ground state.", "r²SCAN can choose the wrong magnetic order, or give one to a crystal that really has none."], "caution": "The crystal's structure or ground state is in some doubt; see the notes after the results.", "structure": {"cell": {"a": 11.917, "b": 6.282, "c": 7.421, "beta": 120.16}, "sites": [["Ag", "8f", 0.1642, -0.004, 0.228], ["Zr", "4e", 0, 0.5062, 0.25], ["F", "4e", 0, 0.8852, 0.25], ["F", "8f", 0.076, 0.3576, 0.0548], ["F", "8f", 0.1218, 0.2631, 0.4207], ["F", "8f", 0.1845, 0.3681, 0.8259]], "relaxed_in": "r²SCAN", "starting_structure": "a calculated one from the Alexandria database"}, "values": {"infrared_active_lines": 27, "strongest_line_cm-1": 350, "its_intensity_km_per_mol": 653, "total_intensity_km_per_mol": 3715, "highest_polar_longitudinal_frequency_cm-1": 544, "lines": [{"frequency_cm-1": 40, "symmetry": "Ag", "relative_intensity": null, "raman_active": true, "kinetic_energy": "Ag 97%"}, {"frequency_cm-1": 51, "symmetry": "Bg", "relative_intensity": null, "raman_active": true, "kinetic_energy": "Ag 85%"}, {"frequency_cm-1": 54, "symmetry": "Au (∥ b)", "relative_intensity": 0, "raman_active": false, "kinetic_energy": "Ag 99%"}, {"frequency_cm-1": 59, "symmetry": "Ag", "relative_intensity": null, "raman_active": true, "kinetic_energy": "Ag 63%, F 28%"}, {"frequency_cm-1": 63, "symmetry": "Bu (⊥ b)", "relative_intensity": 11, "raman_active": false, "kinetic_energy": "Ag 50%, F 28%, Zr 22%"}, {"frequency_cm-1": 73, "symmetry": "Bg", "relative_intensity": null, "raman_active": true, "kinetic_energy": "Ag 82%"}, {"frequency_cm-1": 78, "symmetry": "Bu (⊥ b)", "relative_intensity": 8, "raman_active": false, "kinetic_energy": "F 58%, Ag 34%"}, {"frequency_cm-1": 114, "symmetry": "Bg", "relative_intensity": null, "raman_active": true, "kinetic_energy": "Ag 67%, F 28%"}, {"frequency_cm-1": 124, "symmetry": "Bu (⊥ b)", "relative_intensity": 2, "raman_active": false, "kinetic_energy": "Ag 80%, F 19%"}, {"frequency_cm-1": 126, "symmetry": "Au (∥ b)", "relative_intensity": 0, "raman_active": false, "kinetic_energy": "F 86%"}, {"frequency_cm-1": 130, "symmetry": "Bg", "relative_intensity": null, "raman_active": true, "kinetic_energy": "F 92%"}, {"frequency_cm-1": 134, "symmetry": "Ag", "relative_intensity": null, "raman_active": true, "kinetic_energy": "Ag 55%, F 40%"}, {"frequency_cm-1": 138, "symmetry": "Au (∥ b)", "relative_intensity": 8, "raman_active": false, "kinetic_energy": "Ag 45%, F 37%, Zr 18%"}, {"frequency_cm-1": 152, "symmetry": "Ag", "relative_intensity": null, "raman_active": true, "kinetic_energy": "Ag 64%, F 31%"}, {"frequency_cm-1": 153, "symmetry": "Au (∥ b)", "relative_intensity": 3, "raman_active": false, "kinetic_energy": "Ag 50%, F 44%"}, {"frequency_cm-1": 161, "symmetry": "Bu (⊥ b)", "relative_intensity": 9, "raman_active": false, "kinetic_energy": "F 87%"}, {"frequency_cm-1": 170, "symmetry": "Bg", "relative_intensity": null, "raman_active": true, "kinetic_energy": "F 71%, Ag 28%", "motion": "stretches Ag–F"}, {"frequency_cm-1": 178, "symmetry": "Ag", "relative_intensity": null, "raman_active": true, "kinetic_energy": "F 52%, Zr 45%"}, {"frequency_cm-1": 180, "symmetry": "Bg", "relative_intensity": null, "raman_active": true, "kinetic_energy": "F 92%"}, {"frequency_cm-1": 191, "symmetry": "Bu (⊥ b)", "relative_intensity": 2, "raman_active": false, "kinetic_energy": "F 79%"}, {"frequency_cm-1": 193, "symmetry": "Au (∥ b)", "relative_intensity": 25, "raman_active": false, "kinetic_energy": "F 69%, Ag 30%", "motion": "stretches Ag–F"}, {"frequency_cm-1": 205, "symmetry": "Bg", "relative_intensity": null, "raman_active": true, "kinetic_energy": "F 51%, Zr 38%"}, {"frequency_cm-1": 206, "symmetry": "Bu (⊥ b)", "relative_intensity": 41, "raman_active": false, "kinetic_energy": "F 71%, Zr 28%"}, {"frequency_cm-1": 216, "symmetry": "Ag", "relative_intensity": null, "raman_active": true, "kinetic_energy": "F 96%"}, {"frequency_cm-1": 234, "symmetry": "Au (∥ b)", "relative_intensity": 12, "raman_active": false, "kinetic_energy": "F 83%"}, {"frequency_cm-1": 236, "symmetry": "Bg", "relative_intensity": null, "raman_active": true, "kinetic_energy": "F 47%, Zr 47%"}, {"frequency_cm-1": 239, "symmetry": "Bu (⊥ b)", "relative_intensity": 19, "raman_active": false, "kinetic_energy": "F 83%"}, {"frequency_cm-1": 243, "symmetry": "Ag", "relative_intensity": null, "raman_active": true, "kinetic_energy": "F 90%", "motion": "stretches Ag–F"}, {"frequency_cm-1": 267, "symmetry": "Ag", "relative_intensity": null, "raman_active": true, "kinetic_energy": "F 90%", "motion": "stretches Zr–F"}, {"frequency_cm-1": 267, "symmetry": "Au (∥ b)", "relative_intensity": 9, "raman_active": false, "kinetic_energy": "F 97%"}, {"frequency_cm-1": 275, "symmetry": "Bu (⊥ b)", "relative_intensity": 15, "raman_active": false, "kinetic_energy": "F 88%", "motion": "stretches Ag–F"}, {"frequency_cm-1": 285, "symmetry": "Bg", "relative_intensity": null, "raman_active": true, "kinetic_energy": "F 80%, Zr 17%"}, {"frequency_cm-1": 293, "symmetry": "Au (∥ b)", "relative_intensity": 2, "raman_active": false, "kinetic_energy": "F 93%", "motion": "stretches Ag–F and Zr–F"}, {"frequency_cm-1": 293, "symmetry": "Ag", "relative_intensity": null, "raman_active": true, "kinetic_energy": "F 92%"}, {"frequency_cm-1": 311, "symmetry": "Bu (⊥ b)", "relative_intensity": 60, "raman_active": false, "kinetic_energy": "F 75%, Zr 25%"}, {"frequency_cm-1": 315, "symmetry": "Bg", "relative_intensity": null, "raman_active": true, "kinetic_energy": "F 79%, Zr 19%"}, {"frequency_cm-1": 321, "symmetry": "Ag", "relative_intensity": null, "raman_active": true, "kinetic_energy": "F 94%", "motion": "stretches Ag–F"}, {"frequency_cm-1": 321, "symmetry": "Au (∥ b)", "relative_intensity": 0, "raman_active": false, "kinetic_energy": "F 99%", "motion": "stretches Ag–F"}, {"frequency_cm-1": 339, "symmetry": "Bu (⊥ b)", "relative_intensity": 68, "raman_active": false, "kinetic_energy": "F 95%", "motion": "stretches Ag–F"}, {"frequency_cm-1": 349, "symmetry": "Bg", "relative_intensity": null, "raman_active": true, "kinetic_energy": "F 99%", "motion": "stretches Ag–F"}, {"frequency_cm-1": 350, "symmetry": "Bu (⊥ b)", "relative_intensity": 100, "raman_active": false, "kinetic_energy": "F 92%", "motion": "stretches Zr–F and Ag–F"}, {"frequency_cm-1": 351, "symmetry": "Au (∥ b)", "relative_intensity": 10, "raman_active": false, "kinetic_energy": "F 85%"}, {"frequency_cm-1": 355, "symmetry": "Bg", "relative_intensity": null, "raman_active": true, "kinetic_energy": "F 87%", "motion": "stretches Zr–F and Ag–F"}, {"frequency_cm-1": 378, "symmetry": "Bg", "relative_intensity": null, "raman_active": true, "kinetic_energy": "F 82%", "motion": "stretches Ag–F"}, {"frequency_cm-1": 379, "symmetry": "Bu (⊥ b)", "relative_intensity": 5, "raman_active": false, "kinetic_energy": "F 91%", "motion": "stretches Ag–F"}, {"frequency_cm-1": 384, "symmetry": "Ag", "relative_intensity": null, "raman_active": true, "kinetic_energy": "F 92%", "motion": "stretches Zr–F"}, {"frequency_cm-1": 387, "symmetry": "Au (∥ b)", "relative_intensity": 34, "raman_active": false, "kinetic_energy": "F 90%", "motion": "stretches Ag–F and Zr–F"}, {"frequency_cm-1": 397, "symmetry": "Au (∥ b)", "relative_intensity": 44, "raman_active": false, "kinetic_energy": "F 85%", "motion": "stretches Zr–F"}, {"frequency_cm-1": 400, "symmetry": "Bu (⊥ b)", "relative_intensity": 64, "raman_active": false, "kinetic_energy": "F 76%, Zr 24%", "motion": "stretches Zr–F"}, {"frequency_cm-1": 407, "symmetry": "Bg", "relative_intensity": null, "raman_active": true, "kinetic_energy": "F 90%", "motion": "stretches Zr–F and Ag–F"}, {"frequency_cm-1": 414, "symmetry": "Bg", "relative_intensity": null, "raman_active": true, "kinetic_energy": "F 98%", "motion": "stretches Zr–F"}, {"frequency_cm-1": 415, "symmetry": "Ag", "relative_intensity": null, "raman_active": true, "kinetic_energy": "F 100%", "motion": "stretches Zr–F"}, {"frequency_cm-1": 417, "symmetry": "Bu (⊥ b)", "relative_intensity": 10, "raman_active": false, "kinetic_energy": "F 98%", "motion": "stretches Zr–F"}, {"frequency_cm-1": 426, "symmetry": "Ag", "relative_intensity": null, "raman_active": true, "kinetic_energy": "F 96%", "motion": "stretches Zr–F and Ag–F"}, {"frequency_cm-1": 445, "symmetry": "Bg", "relative_intensity": null, "raman_active": true, "kinetic_energy": "F 82%, Zr 18%", "motion": "stretches Zr–F"}, {"frequency_cm-1": 508, "symmetry": "Ag", "relative_intensity": null, "raman_active": true, "kinetic_energy": "F 98%", "motion": "stretches Zr–F"}, {"frequency_cm-1": 530, "symmetry": "Au (∥ b)", "relative_intensity": 5, "raman_active": false, "kinetic_energy": "F 99%", "motion": "stretches Zr–F"}]}, "ground_state": {"method": "r²SCAN", "program": "dft", "energy_above_hull_meV_per_atom": 16, "magnetic_order": "ferromagnetic", "kind_of_order_is_decided_in_this_method": false}, "notes_on_the_results": {"notes": ["For one entry of the Born tensor of the site F1, r²SCAN gives 1.67 e and HSE06 gives 4.02 e. So large a difference is rare in our runs, and either calculation's Born charges may be far off, as may any figure that rests on them.", "The Born charges, as means over directions and each element's atoms, are 1.68 for Ag, 5.10 for Zr and −1.21 for F. A line's dipole needn't follow from the mean Born charges, since their principal values run from 1.34 to 2.08 for Ag and from −3.12 to 1.67 for F.", "The remaining notes are on the crystal's structure and ground state.", "The magnetic order is undecided, since the lowest states are too close to rank with confidence.", "The gap depends on the order: in r²SCAN and on the same k-points, another state, with opposed spins and no net moment, has a gap that is 0.12 eV wider.", "Without a U, the gap in r²SCAN of a compound with moments on an open d shell can be several times too narrow."]}, "run_times": {"this_property": ["r²SCAN finite-difference Γ-point phonons with their ground state (20 atoms, 180 k-points, spin-polarised): 14 min on 16 vCPUs (AMD EPYC).", "r²SCAN single point with Berry-phase polarisation, 31 runs (20 atoms, 180 k-points, spin-polarised): 20 to 80 s each on 16 vCPUs, summing to 28 min.", "HSE06 single point (20 atoms, 36 k-points, spin-polarised): 53 s on 16 vCPUs (Intel Xeon).", "HSE06 DFPT permittivity and Born charges with their ground state (20 atoms, 36 k-points, further k-points of its own for the field's response, spin-polarised): 13 min on 32 vCPUs (AMD EPYC).", "Together these used 18 vCPU-hours."]}}